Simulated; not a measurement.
{"formula": "Bi7Nb3O18", "space_group": "P1", "property": "relaxed structure and formation energy", "method": {"name": "r²SCAN", "program": "dft", "known_error": "On oxides and halides in our tests, it missed measured formation enthalpies by 0.07 eV per atom and volumes by 1% on average. Its competing phases and elements may have used any of our builds. Put on one zero, their energies agreed within 0.13 meV per atom in nine of ten, but about one magnetic run in fifty ended in another state."}, "notes": ["A learned potential took the relaxation's first steps, and DFT finished it. No distortion of lower symmetry was looked for, except any that an order of spins or orbitals brings, so the crystal may be unstable against one.", "The values with spin–orbit coupling rest on a further run, with no atom moved. All the others leave it out. In our tests on four compounds of Pb, formation energies lay 0.12 eV per atom below measured enthalpies on average without the coupling, and 0.03 below with it.", "The hull is built from a list of measured and predicted phases of these elements, in the same method. Most of those were relaxed by a learned potential and then loosely by DFT, which in a few left the potential's cell as it was.", "In our tests the cohesive energies of 22 transition metals missed by 0.4 eV per atom on average, and a compound carries its elements' errors in proportion.", "Without spin–orbit coupling, which lowers free atoms of Tl, Pb, Bi and Po, the cohesive energy is too high.", "A label such as Bi1 counts that element's sites, in the structure's order.", "The formation energy is relative to rhombohedral Bi, bcc Nb and O₂ molecules.", "Our list of phases has no other structure of this formula, so none was compared."], "structure": {"cell": {"a": 6.668, "b": 7.623, "c": 16.656, "alpha": 103.24, "beta": 94.14, "gamma": 89.88}, "sites": [["Bi", "1a", 0, 0, 0], ["Bi", "1a", 0.0015, 0.4763, 0.9748], ["Bi", "1a", 0.1232, 0.5371, 0.6171], ["Bi", "1a", 0.1406, 0.034, 0.585], ["Bi", "1a", 0.2925, 0.9032, 0.7952], ["Bi", "1a", 0.3558, 0.3866, 0.7932], ["Bi", "1a", 0.4653, 0.7543, 0.0148], ["Bi", "1a", 0.4717, 0.2506, 0.0156], ["Bi", "1a", 0.6207, 0.8027, 0.6151], ["Bi", "1a", 0.6341, 0.2884, 0.5858], ["Bi", "1a", 0.6558, 0.0942, 0.1995], ["Bi", "1a", 0.7116, 0.5876, 0.1878], ["Bi", "1a", 0.9094, 0.7052, 0.4107], ["Bi", "1a", 0.9807, 0.2176, 0.4032], ["Nb", "1a", 0.1827, 0.8373, 0.1869], ["Nb", "1a", 0.1871, 0.3336, 0.1899], ["Nb", "1a", 0.4289, 0.4612, 0.4153], ["Nb", "1a", 0.4283, 0.9552, 0.409], ["Nb", "1a", 0.828, 0.6408, 0.7931], ["Nb", "1a", 0.832, 0.1337, 0.7889], ["O", "1a", 0.1171, 0.5028, 0.4337], ["O", "1a", 0.1224, 0.9274, 0.4429], ["O", "1a", 0.1278, 0.5774, 0.7581], ["O", "1a", 0.1327, 0.1736, 0.7752], ["O", "1a", 0.1322, 0.5953, 0.1989], ["O", "1a", 0.1592, 0.312, 0.0578], ["O", "1a", 0.1628, 0.7367, 0.0595], ["O", "1a", 0.2405, 0.0745, 0.1568], ["O", "1a", 0.2865, 0.8257, 0.6622], ["O", "1a", 0.3016, 0.9282, 0.2965], ["O", "1a", 0.3054, 0.9779, 0.9635], ["O", "1a", 0.3088, 0.3613, 0.2959], ["O", "1a", 0.3125, 0.4678, 0.9316], ["O", "1a", 0.3326, 0.3179, 0.644], ["O", "1a", 0.3511, 0.217, 0.4355], ["O", "1a", 0.4593, 0.9723, 0.5348], ["O", "1a", 0.4656, 0.6941, 0.39], ["O", "1a", 0.4696, 0.562, 0.5333], ["O", "1a", 0.4891, 0.3628, 0.1545], ["O", "1a", 0.4911, 0.7858, 0.1557], ["O", "1a", 0.5519, 0.0939, 0.8005], ["O", "1a", 0.5569, 0.6995, 0.7945], ["O", "1a", 0.6403, 0.0342, 0.0708], ["O", "1a", 0.6926, 1.0045, 0.3986], ["O", "1a", 0.6964, 0.3936, 0.3994], ["O", "1a", 0.7347, 0.5231, 0.0625], ["O", "1a", 0.7759, 0.1363, 0.6702], ["O", "1a", 0.7879, 0.5348, 0.6638], ["O", "1a", 0.8018, 0.4079, 0.8187], ["O", "1a", 0.8816, 0.7772, 0.5374], ["O", "1a", 0.8963, 0.8797, 0.7609], ["O", "1a", 0.9068, 0.1592, 0.9102], ["O", "1a", 0.9094, 0.8968, 0.1963], ["O", "1a", 0.9101, 0.2941, 0.2004], ["O", "1a", 0.9254, 0.7499, 0.9043], ["O", "1a", 0.9693, 0.2602, 0.5312]], "relaxed_in": "r²SCAN", "before_relaxation": {"source": "a guess, made by putting other elements into another crystal's structure, and relaxing or resizing it with learned potentials", "space_group": "P1", "cell": {"a": 6.681, "b": 7.635, "c": 16.715, "alpha": 103.18, "beta": 94.17, "gamma": 90.02}, "sites": [["Bi", "1a", 0, 0, 0], ["Bi", "1a", 0.0008, 0.4766, 0.976], ["Bi", "1a", 0.1216, 0.533, 0.6205], ["Bi", "1a", 0.1378, 0.0274, 0.5837], ["Bi", "1a", 0.2915, 0.9027, 0.7956], ["Bi", "1a", 0.3563, 0.3857, 0.7954], ["Bi", "1a", 0.463, 0.7505, 0.0132], ["Bi", "1a", 0.4723, 0.2486, 0.0149], ["Bi", "1a", 0.6208, 0.8005, 0.6147], ["Bi", "1a", 0.6278, 0.2864, 0.5868], ["Bi", "1a", 0.6603, 0.0949, 0.1965], ["Bi", "1a", 0.7134, 0.5905, 0.187], ["Bi", "1a", 0.9072, 0.7039, 0.4098], ["Bi", "1a", 0.9781, 0.2184, 0.4048], ["Nb", "1a", 0.1879, 0.8395, 0.1867], ["Nb", "1a", 0.1929, 0.3354, 0.1898], ["Nb", "1a", 0.4271, 0.4567, 0.4161], ["Nb", "1a", 0.4271, 0.95, 0.409], ["Nb", "1a", 0.824, 0.6382, 0.7941], ["Nb", "1a", 0.8288, 0.1316, 0.7896], ["O", "1a", 0.1144, 0.5008, 0.4322], ["O", "1a", 0.1222, 0.9259, 0.4432], ["O", "1a", 0.1249, 0.577, 0.7593], ["O", "1a", 0.1285, 0.1747, 0.7788], ["O", "1a", 0.145, 0.5952, 0.1982], ["O", "1a", 0.1611, 0.3092, 0.0569], ["O", "1a", 0.1634, 0.738, 0.059], ["O", "1a", 0.2495, 0.0745, 0.1575], ["O", "1a", 0.2859, 0.8239, 0.6624], ["O", "1a", 0.3007, 0.9282, 0.2971], ["O", "1a", 0.3066, 0.9771, 0.9616], ["O", "1a", 0.3131, 0.3615, 0.2954], ["O", "1a", 0.3169, 0.4731, 0.9335], ["O", "1a", 0.3308, 0.3179, 0.6461], ["O", "1a", 0.351, 0.2166, 0.4349], ["O", "1a", 0.4572, 0.9749, 0.5356], ["O", "1a", 0.4624, 0.6935, 0.391], ["O", "1a", 0.4703, 0.5583, 0.5334], ["O", "1a", 0.4955, 0.3608, 0.1534], ["O", "1a", 0.495, 0.7851, 0.1554], ["O", "1a", 0.5462, 0.0958, 0.8019], ["O", "1a", 0.5527, 0.6954, 0.7967], ["O", "1a", 0.6483, 0.0353, 0.0685], ["O", "1a", 0.6913, 0.9995, 0.3995], ["O", "1a", 0.6954, 0.3953, 0.399], ["O", "1a", 0.7409, 0.5265, 0.0623], ["O", "1a", 0.7709, 0.1338, 0.6713], ["O", "1a", 0.7842, 0.5349, 0.6646], ["O", "1a", 0.7955, 0.4065, 0.819], ["O", "1a", 0.8775, 0.78, 0.5362], ["O", "1a", 0.8882, 0.8794, 0.7619], ["O", "1a", 0.8962, 0.1589, 0.9118], ["O", "1a", 0.9132, 0.892, 0.1938], ["O", "1a", 0.9171, 0.2935, 0.1987], ["O", "1a", 0.9204, 0.7475, 0.905], ["O", "1a", 0.9678, 0.2584, 0.5324]]}}, "values": {"formation_energy_eV_per_atom": -1.945, "energy_above_hull_meV_per_atom": 1, "cohesive_energy_eV_per_atom": 5.03, "band_gap_eV": 2.5, "gap_is_direct": false, "least_direct_gap_eV": 2.53, "density_g_per_cm3": 8.2, "volume_Å3_per_atom": 14.68, "magnetic_order": "none", "formation_energy_with_spin_orbit_eV_per_atom": -1.827, "band_gap_with_spin_orbit_eV": 2.5, "least_direct_gap_with_spin_orbit_eV": 2.5, "dimensions_of_bonding": 3, "is_polar": true, "nearest_neighbours_Å": {"Nb–O": 1.83, "Bi–O": 2.05}, "neighbours": {"Bi1": "7 O (3 at 2.16 to 2.22 and 4 at 2.55 to 2.90 Å)", "Bi2, Bi5 and Bi9": "7 O at 2.15 to 2.88 Å [more O from 3.31 Å]", "Bi3": "8 O (5 at 2.28 to 2.44 and 3 at 2.81 to 3.00 Å) [1 more O at 3.53 Å]", "Bi4 and Bi10": "7 O (6 at 2.18 to 2.65 and 1 at 2.92 to 2.97 Å) [more O from 3.11 Å]", "Bi6": "7 O at 2.16 to 2.97 Å [distorted BiO₇ pentagonal bipyramid]", "Bi7, Bi8 and Bi11": "6 O at 2.08 to 2.80 Å [more O from 3.33 Å]", "Bi12": "6 O (3 at 2.05 to 2.23 and 3 at 2.64 to 2.80 Å)", "Bi13": "6 O (3 at 2.08 to 2.16 and 3 at 2.73 to 2.95 Å) [BiO₃ trigonal pyramid]", "Bi14": "6 O at 2.09 to 2.61 Å", "Nb1, Nb2, Nb3, Nb4, Nb5 and Nb6": "6 O at 1.83 to 2.18 Å [NbO₆ octahedron, uneven bonds, angles 74 to 105°]", "O1": "1 Nb at 2.14 Å and 3 Bi (1 at 2.15, 1 at 2.29 and 1 at 3.00 Å)", "O2, O6 and O19": "3 Bi (2 at 2.16 to 2.31 and 1 at 2.55 to 2.61 Å) and 1 Nb at 2.16 to 2.18 Å", "O3": "1 Nb at 2.15 Å and 3 Bi (1 at 2.24, 1 at 2.30 and 1 at 2.64 Å)", "O4": "1 Nb at 2.07 Å and 2 Bi at 2.16 and 2.40 Å", "O5 and O17": "2 Nb at 1.93 to 2.00 Å (153 to 156° apart) and 1 Bi at 2.80 to 2.95 Å", "O7, O16, O20 and O28": "1 Nb at 2.06 to 2.17 Å and 3 Bi at 2.21 to 2.63 Å", "O8, O29 and O31": "2 Nb at 1.93 to 2.07 Å (140 to 151° apart) and 2 Bi at 2.66 to 2.97 Å", "O9 and O14": "4 Bi at 2.15 to 2.48 Å", "O10 and O12": "2 Nb at 1.86 to 2.06 Å (165° apart)", "O11 and O23": "4 Bi (3 at 2.08 to 2.39 and 1 at 2.72 to 2.73 Å)", "O13": "4 Bi at 2.24 to 2.58 Å", "O15": "2 Nb at 2.02 and 2.04 Å (142° apart) and 2 Bi at 2.49 and 2.97 Å", "O18 and O27": "1 Nb at 1.94 to 1.99 Å and 3 Bi (1 at 2.18 to 2.21 and 2 at 2.65 to 2.92 Å)", "O21, O22, O25, O32, O33, O34 and O35": "1 Nb at 1.86 to 2.01 Å and 2 Bi (1 at 2.19 to 2.35 and 1 at 2.47 to 2.73 Å)", "O24": "1 Nb at 1.83 Å and 2 Bi at 2.50 and 2.74 Å", "O26": "4 Bi (1 at 2.05, 1 at 2.36 and 2 at 2.66 to 2.72 Å, the nearest two 136° apart)", "O30": "4 Bi (2 at 2.08 to 2.22, 1 at 2.56 and 1 at 2.92 Å, the nearest two 134° apart)", "O36": "4 Bi (1 at 2.09 and 3 at 2.37 to 2.46 Å)"}, "shortest_distances_of_other_pairs_Å": {"Bi–Nb": 3.48, "Bi–Bi": 3.62, "Nb–Nb": 3.77}, "lowest_mixture_of_other_formulas": [{"formula": "Bi4Nb2O11", "space_group": "P-1", "share_of_atoms": 0.607, "formation_energy_eV_per_atom": -2.01, "structure_is_by_analogy": true}, {"formula": "Bi3NbO7", "space_group": "P-1", "share_of_atoms": 0.393, "formation_energy_eV_per_atom": -1.846, "structure_is_by_analogy": true}], "energy_above_that_mixture_meV_per_atom": 1}, "notes_on_the_results": {"notes": ["Through its 6 to 8 O, each Bi shares edges with 3 to 10 Bi and 1 to 2 Nb, and corners with 0 to 6 Bi and 0 to 2 Nb. Through their 6 O, Nb1 to Nb4 each share edges with 4 Bi, and corners with 3 Bi and 3 Nb (Nb–O–Nb 142 to 165°). Through its 6 O, Nb5 shares edges with 5 Bi, and corners with 4 Bi and 2 Nb (Nb–O–Nb 140 to 151°). Through its 6 O, Nb6 shares edges with 4 Bi, and corners with 5 Bi and 2 Nb (Nb–O–Nb 140 to 151°).", "The relaxed crystal is itself among the listed phases, one built by analogy with a form of Bi₇Ta₃O₁₈.", "No moments survive from a start with parallel spins.", "The band gap is indirect, from the zone-boundary point k = (0, 0.5, −0.5) to the zone-boundary point k = (0.5, 0, −0.5). The least direct gap lies at Γ. Here k is in the reciprocal axes of the conventional cell.", "Without spin–orbit coupling, a wide gap in r²SCAN of an oxide of Bi is typically within about 10% of the measured edge of absorption."]}, "run_times": {"relaxation_and_ground_state": ["The learned potential PET-MAD, first guess at the structure, which DFT may not use (56 atoms): 26 s on 4 vCPUs (AMD EPYC).", "r²SCAN single point, 3 runs (56 atoms): from 21 s (9 k-points) to 68 s (48 k-points) on 16 vCPUs (AMD EPYC), summing to 2.1 min.", "r²SCAN relaxation (56 atoms, 12 k-points, 11 steps): 71 s on 16 vCPUs (AMD EPYC).", "r²SCAN single point with band energies, 2 runs (56 atoms, 12 k-points): 59 s (bands at 37 k-points) and 97 s (bands at 59 k-points) on 16 vCPUs (AMD EPYC).", "r²SCAN+SOC single point with band energies (56 atoms, 9 k-points, bands at 13 k-points): 2.1 min on 16 vCPUs (AMD EPYC).", "Together these used 2.2 vCPU-hours."]}}